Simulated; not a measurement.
{"material": "AlN with B on 16.7% of the cation sites, as a (0001) film at +3% biaxial strain", "series": ["AlN with 8 X on cation sites, in a cell of 48 formula units, as a film at +3% strain: the element X changes", "AlN with n B on cation sites, in a cell of 48 formula units, as a film at +3% strain: the number n changes", "AlN with 8 B on cation sites, in a cell of 48 formula units, as a film: the strain changes", "Wurtzites with 8 B on cation sites, in a cell of 48 formula units, as a film at +3% strain: the host changes"], "method": "Plane-wave PAW DFT in our DFT code, with static nuclei, in a neutral periodic cell of 48 formula units, Al40B8N48. Structures were searched with the learned potential PET-MAD, which also proposed the steps, and relaxed on r²SCAN+rVV10's forces at the k-point (¼, ¼, ¼). Values in r²SCAN, PBEsol and LDA are each relaxed again in that functional, on its own lattice, and HSE06's are single points on the r²SCAN+rVV10 structures. Energies, gaps and charges are taken on four k-points that include Γ, after a search for lower electronic states, which also tries spin in the main method, and in the others if the gap is narrow. A gap is between the last filled and the first empty level there, a defect's included. The smooth cutoff is centred at 570 eV, or 510 eV in HSE06. The film is a bulk cell with no surfaces, whose plane is held at this strain from the same composition's stress-free wurtzite phase (positive is tensile). Its height is free. The cations are in one fixed quasi-random arrangement. Coordinations are Hoppe's effective ones, with their weighted bond lengths. The dopants' and vacancies' sites aren't searched again in the reversed state, so it can differ in energy. Uniform reversal is a climbing elastic band on which the columns of atoms along c are held in step. The atoms are otherwise free. A barrier is its top over the starting state. That top wasn't tested for a second unstable direction, so a lower way may lie beside it. The polarisation is half the charge that a reversal moves along c, by Berry phases. Those phases, and the images' and the reversed state's energies, are at (¼, ¼, ¼). The steepest slope is the field along c at which the band's own path would run downhill throughout. Nothing is relaxed in a field, so it only estimates the intrinsic coercive field. Real films switch by nuclei and moving walls, at lower fields. The free path holds no atoms, and its barrier depends on the cell's size. It was searched with PET-MAD, on which its way between the saddles rests. The other methods have only the saddle that is highest in the main one.", "known_errors": ["The checks against measurements give mean differences, for r²SCAN+rVV10 unless another method is named. Our marks were set beforehand. A value's is in brackets, and changes between compositions or stresses have to be within 50% of their size, with 80% going the right way.", "The polarisation, against the remanent one of AlScN, AlBN, AlYN, AlGdN, GaScN and ZnMgO films: 7% off on 15 values (mark 10%); the changes are 37% off; 6 of 6 go the right way. This met our marks.", "The steepest slope of a uniform reversal's energy against its polarisation, in stress-free cells, against alloy films' coercive fields: 4.0 times as large on 9 values (mark 50%). This missed our marks. In clamped AlScN it's 6 times. Films switch by nuclei and moving walls.", "That slope's relative changes, against those of coercive fields: the changes are 39% off; 12 of 14 go the right way. This met our marks.", "Barriers have no measured values. Other dopants weren't checked, nor the effects of vacancies.", "VASP's r²SCAN+rVV10 differs by 1% on 6 barriers (of 228 meV per formula unit on average).", "In undoped crystals, on 24 barriers (of 409 meV per formula unit on average), the differences from the RPA are 3% for r²SCAN+rVV10, 4% for r²SCAN, 8% for PBEsol, 4% for LDA and 2% for HSE06.", "The free path is searched twice, the second time harder, and the lower sound one is kept. ", "Our DFT code warns that the Berry phases' mesh is coarse, but 2×2×4 k-points changed 7 polarisations by 0.2% at most.", "Another quasi-random arrangement of the dopants changed 12 uniform barriers by 4% on average, and 19 meV per formula unit at most."], "starting_state": {"r²SCAN+rVV10": {"a_A": 3.109, "c_A": 4.76, "c_over_a": 1.531, "mean_u": 0.3856, "least_and_most_buckling_of_a_column_A": [0.46, 0.75], "volume_per_cation_site_A3": 19.92, "by_element": {"Al": {"coordination": 4.0, "bond_A": 1.902, "bader_charge_e": 2.5}, "B": {"coordination": 3.5, "bond_A": 1.609, "bader_charge_e": 2.21}, "N": {"coordination": 3.4, "bond_A": 1.807, "bader_charge_e": -2.45}}, "mean_stress_in_the_plane_GPa": 10.7}, "gap_eV": {"r²SCAN+rVV10": 3.83, "HSE06": 4.57}}, "uniform_reversal": {"by the layered hexagonal structure": {"motion": "Each buckled layer flattens, and buckles the other way.", "barrier_meV_per_formula_unit": {"r²SCAN+rVV10": 257.5, "r²SCAN": 259.7, "PBEsol": 240.5, "LDA": 246.7, "HSE06": 258.0}, "polarisation_uC_per_cm2": {"r²SCAN+rVV10": 132.1, "r²SCAN": 132.3, "PBEsol": 129.6, "LDA": 130.4}, "steepest_slope_as_a_field_there_and_back_MV_per_cm": {"r²SCAN+rVV10": [29.8, 27.6], "r²SCAN": [30.4, 27.8], "PBEsol": [27.7, 25.8], "LDA": [28.3, 26.8]}, "reversed_state's_energy_meV_per_formula_unit": {"r²SCAN+rVV10": 3.2, "r²SCAN": 3.8, "PBEsol": 1.1, "LDA": 0.8}, "r²SCAN+rVV10": {"anions'_mean_travel_against_the_cations_A": 1.084, "effective_charge_of_an_anion_over_that_travel_e": -3.03, "images": {"charge_switched_uC_per_cm2": [0.0, 2.7, 7.9, 24.4, 50.9, 83.7, 118.8, 162.4, 203.9, 237.6, 257.4, 261.8, 264.3], "energy_meV_per_formula_unit": [0.0, 5.7, 14.2, 66.0, 159.4, 235.5, 257.8, 237.7, 175.8, 73.6, 16.4, 7.5, 3.2], "largest_force_left_eV_per_A": 0.06}}, "top": {"r²SCAN+rVV10": {"a_A": 3.109, "c_A": 4.521, "c_over_a": 1.454, "mean_u": 0.4876, "least_and_most_buckling_of_a_column_A": [0.05, 0.1], "volume_per_cation_site_A3": 18.92, "by_element": {"Al": {"coordination": 3.8, "bond_A": 1.88, "bader_charge_e": 2.52}, "B": {"coordination": 2.8, "bond_A": 1.512, "bader_charge_e": 2.25}, "N": {"coordination": 3.0, "bond_A": 1.744, "bader_charge_e": -2.47}}, "mean_stress_in_the_plane_GPa": -2.2}, "gap_eV": {"r²SCAN+rVV10": 3.59, "HSE06": 4.35}}}}, "lowest_free_path_found": {"search": "PET-MAD relaxed 10 paths, towards 1 reversed state. The one that was kept, by its r²SCAN+rVV10 top, began as the route by the layered hexagonal structure, taken by single columns. It has 16 high summits in PET-MAD, of which r²SCAN+rVV10 refined 1.", "barrier_meV_per_formula_unit": {"r²SCAN+rVV10": 71.3, "r²SCAN": 69.5, "PBEsol": 66.3, "LDA": 68.9, "HSE06": 68.0}, "r²SCAN+rVV10": {"barrier_eV_per_cell": 3.42, "barrier_over_the_lowest_uniform_one": 0.28, "columns_at_the_top": {"under a fifth of the way": 16, "on their way": 1, "over four fifths of the way": 7}}, "top": {"r²SCAN+rVV10": {"a_A": 3.109, "c_A": 4.805, "c_over_a": 1.545, "mean_u": 0.456, "least_and_most_buckling_of_a_column_A": [-0.66, 0.81], "volume_per_cation_site_A3": 20.11, "by_element": {"Al": {"coordination": 3.9, "bond_A": 1.897, "bader_charge_e": 2.5}, "B": {"coordination": 3.7, "bond_A": 1.635, "bader_charge_e": 2.19}, "N": {"coordination": 3.5, "bond_A": 1.82, "bader_charge_e": -2.45}}, "mean_stress_in_the_plane_GPa": 10.8}, "gap_eV": {"r²SCAN+rVV10": 4.04, "HSE06": 4.78}}}, "changes": {"from": "AlN with B on 16.7% of the cation sites, as a (0001) film at 0% biaxial strain", "the barrier to uniform reversal by the layered hexagonal structure, in meV per formula unit": {"r²SCAN+rVV10": -106.9, "r²SCAN": -99.3, "PBEsol": -111.2, "LDA": -119.9, "HSE06": -102.9, "methods_agree_on_the_sign": "yes"}, "the barrier on the lowest free path found, in meV per formula unit": {"r²SCAN+rVV10": -10.3, "r²SCAN": -8.4, "PBEsol": -13.2, "LDA": -14.4, "HSE06": -9.9, "methods_agree_on_the_sign": "yes"}, "the polarisation that reverses by the layered hexagonal structure, in μC/cm²": {"r²SCAN+rVV10": -11.2, "r²SCAN": -10.7, "PBEsol": -12.6, "LDA": -14.1, "methods_agree_on_the_sign": "yes"}}, "r²SCAN+rVV10_structure_at_the_top_by_the_layered_hexagonal_structure": {"cell_A": [[9.326, 0.0, 0.0], [0.0, 10.769, 0.0], [0.0, 0.0, 9.043]], "fractional_positions": {"Al": "0.9883 0.0003 0.9832; 0.1623 0.2534 0.9793; 0.9888 0.1768 0.2270; 0.1575 0.4208 0.2237; 0.0117 0.9986 0.4648; 0.1729 0.2470 0.4703; 0.0007 0.1651 0.7223; 0.1823 0.4236 0.7239; 0.9923 0.4985 0.9563; 0.1671 0.7471 0.9559; 0.9904 0.6605 0.2253; 0.1726 0.9091 0.2072; 0.0048 0.5017 0.4931; 0.1860 0.7427 0.4921; 0.0052 0.6694 0.7244; 0.1746 0.9162 0.7387; 0.3448 0.9986 0.9725; 0.5041 0.2486 0.9975; 0.3304 0.1577 0.2125; 0.4977 0.4349 0.2225; 0.4807 0.2579 0.4562; 0.3347 0.1738 0.7394; 0.3387 0.5015 0.9741; 0.5149 0.7511 0.0065; 0.5088 0.9156 0.2291; 0.4888 0.7366 0.4455; 0.4935 0.9102 0.7159; 0.8220 0.2465 0.9574; 0.6673 0.1796 0.2468; 0.6539 0.0043 0.4712; 0.8308 0.2583 0.4913; 0.6486 0.1729 0.7049; 0.8219 0.4173 0.7205; 0.6670 0.5014 0.9688; 0.8238 0.7574 0.9538; 0.8256 0.9127 0.2446; 0.6507 0.5011 0.4839; 0.8311 0.7471 0.4952; 0.6464 0.6644 0.7209; 0.8267 0.9252 0.7041", "B": "0.3320 0.9932 0.4724; 0.4922 0.4275 0.7341; 0.2832 0.6456 0.1796; 0.3327 0.5052 0.4704; 0.3491 0.6664 0.7613; 0.6658 0.9998 0.9769; 0.8298 0.4299 0.2295; 0.6851 0.6648 0.2298", "N": "0.9996 0.9963 0.2231; 0.1667 0.2519 0.2268; 0.9957 0.1704 0.4598; 0.1910 0.4263 0.4717; 0.0039 0.9970 0.7139; 0.1655 0.2535 0.7119; 0.9943 0.1687 0.9785; 0.1636 0.4198 0.9654; 0.9744 0.4893 0.2224; 0.1760 0.7342 0.2092; 0.0062 0.6723 0.4701; 0.1934 0.9195 0.4671; 0.0052 0.5013 0.7162; 0.1908 0.7374 0.7277; 0.9941 0.6690 0.9690; 0.1592 0.9150 0.9680; 0.3390 0.9906 0.1834; 0.4930 0.2545 0.2261; 0.3316 0.1365 0.4670; 0.4685 0.4324 0.4337; 0.3382 0.0050 0.7472; 0.4875 0.2840 0.7168; 0.3319 0.1723 0.9741; 0.5062 0.4164 0.0010; 0.3150 0.5201 0.1837; 0.5423 0.7372 0.2237; 0.3315 0.6368 0.4615; 0.4684 0.9179 0.4587; 0.3571 0.5102 0.7427; 0.4704 0.7431 0.7158; 0.3421 0.6752 0.9652; 0.5318 0.9240 0.9762; 0.6687 0.0108 0.2513; 0.8230 0.2869 0.2194; 0.6568 0.1821 0.4729; 0.8285 0.4256 0.4993; 0.6537 0.0021 0.6822; 0.8278 0.2427 0.7184; 0.6607 0.1425 0.9680; 0.8269 0.4145 0.9350; 0.6921 0.5168 0.2271; 0.8168 0.7406 0.2181; 0.6610 0.6691 0.4984; 0.8361 0.9159 0.4697; 0.6325 0.4873 0.7152; 0.8335 0.7538 0.7201; 0.6647 0.6647 0.9367; 0.8070 0.9314 0.9688"}}, "run_times": ["one route's r²SCAN+rVV10 relaxations and elastic bands in our DFT code, with starts and steps from PET-MAD (96 atoms): 941 s on 8 vCPUs (AMD EPYC).", "a search for paths with PET-MAD, and its r²SCAN+rVV10 saddles in our DFT code, 2 runs (96 atoms): 2,685 to 5,307 s each on 16 vCPUs (AMD EPYC).", "r²SCAN+rVV10 single points in our DFT code, with a search for lower electronic states and Bader charges (96 atoms): 140 s on 16 vCPUs (AMD EPYC).", "the phases, bands and saddle relaxed again in r²SCAN, in our DFT code, with steps from PET-MAD (96 atoms): 474 s on 8 vCPUs (AMD EPYC).", "r²SCAN single points in our DFT code, with a search for lower electronic states (96 atoms): 33 s on 16 vCPUs (AMD EPYC).", "the phases, bands and saddle relaxed again in PBEsol, in our DFT code, with steps from PET-MAD (96 atoms): 475 s on 8 vCPUs (AMD EPYC).", "PBEsol single points in our DFT code, with a search for lower electronic states (96 atoms): 33 s on 16 vCPUs (AMD EPYC).", "the phases, bands and saddle relaxed again in LDA, in our DFT code, with steps from PET-MAD (96 atoms): 740 s on 8 vCPUs (AMD EPYC).", "LDA single points in our DFT code, with a search for lower electronic states (96 atoms): 29 s on 16 vCPUs (AMD EPYC).", "HSE06 single points in our DFT code, with a search for lower electronic states (96 atoms): 22 s on one H200.", "r²SCAN+rVV10 single points in our DFT code, with a search for lower electronic states and Berry phases (96 atoms): 82 s on 16 vCPUs (AMD EPYC).", "r²SCAN single points in our DFT code, with a search for lower electronic states and Berry phases (96 atoms): 82 s on 16 vCPUs (AMD EPYC).", "PBEsol single points in our DFT code, with a search for lower electronic states and Berry phases (96 atoms): 57 s on 16 vCPUs (AMD EPYC).", "LDA single points in our DFT code, with a search for lower electronic states and Berry phases (96 atoms): 48 s on 16 vCPUs (AMD EPYC)."]}